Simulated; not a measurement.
{"formula": "Ho2SiO4Se", "space_group": "Pbcm", "property": "phonon spectrum", "method": {"name": "harmonic phonons by finite displacements in r²SCAN", "program": "Our DFT code for the forces and phonopy 4.13 for the interpolation, with our own scripts for the force constants and sums", "known_error": "In our tests of r²SCAN on insulators without moments, the highest optical frequency at Γ, without any longitudinal shift, was typically 1.3% from the measured one (91 crystals) and the entropy at 298 K 1.2% (62), with nine in ten within about 6 and 4%, but one soft polar mode was 30% too low."}, "notes": ["The force constants are from frozen waves at 8 distinct wavevectors, on a superlattice that is at least 11 Å across.", "The LO–TO splitting is from Born charges and ε∞ found by perturbation theory in our DFT code with r²SCAN.", "The optical frequencies at Γ are without the shift of the longitudinal modes.", "The sums over the modes are given whether or not the crystal survives to each temperature, and leave out anharmonicity and thermal expansion.", "The sums also lack the part of the 4f electrons that are held in the core.", "An instability between the calculated wavevectors could be missed, as could a weak one to a uniform strain.", "The Debye temperature is that of a Debye spectrum with the same mean frequency, and can lie far from the usual one, which rests on the sound waves.", "The dispersion's lines are in the reciprocal axes of the conventional cell, and run from Γ up to the wave that doubles the primitive cell. A point with * is interpolated, which is least sure for the lowest branches, and can make a real mode imaginary. At ζ = 0 the longitudinal modes have their shift for that direction. Only the lowest and the highest modes are listed, and … stands for the rest.", "Wavevectors q are in the reciprocal axes of the conventional cell.", "Our tests of these vibrations against measurement had no crystal with a partly filled 4f shell in the core.", "The remaining notes are on the crystal's structure and ground state.", "Ho is calculated as trivalent, with its 4f electrons held in the core, so their moment and levels are left out. Its PAW file is pslibrary's, regenerated with an added f projector that was set by agreement with VASP.", "The gap in r²SCAN is usually too narrow, but the 4f levels that are left out, above all Pr's and Tb's, can really lie inside a wide gap, and make the real one narrower still."], "values": {"has_imaginary_modes": false, "highest_frequency_cm-1": 1012, "optical_frequencies_at_gamma_cm-1": [49, 59, 66, 66, 69, 76, 88, 96, 98, 101, 104, 106, 108, 116, 117, 120, 123, 126, 127, 132, 133, 136, 137, 141, 144, 152, 161, 162, 165, 169, 175, 178, 182, 224, 235, 236, 238, 249, 250, 257, 259, 261, 268, 275, 279, 281, 284, 289, 300, 301, 325, 326, 327, 334, 356, 363, 364, 373, 383, 387, 401, 418, 443, 451, 454, 464, 471, 515, 522, 528, 537, 540, 553, 567, 570, 572, 594, 838, 840, 848, 854, 855, 856, 869, 881, 932, 935, 939, 942, 945, 948, 949, 980], "highest_longitudinal_frequency_at_gamma_cm-1": 1004, "frequencies_at_zone_boundary_cm-1": {"q = (0, 0, 1/2)": [41, 41, 42, 42, 61, 61, 68, 68, 85, 85, 96, 96, 97, 97, 102, 102, 114, 114, 127, 127, 130, 130, 135, 135, 138, 138, 145, 145, 162, 162, 166, 166, 177, 177, 177, 177, 231, 231, 243, 243, 250, 250, 259, 259, 271, 271, 283, 283, 288, 288, 296, 296, 314, 314, 326, 326, 342, 342, 364, 364, 379, 379, 395, 395, 443, 443, 459, 459, 462, 462, 526, 526, 529, 529, 554, 554, 569, 569, 584, 584, 846, 846, 850, 850, 867, 867, 868, 868, 940, 940, 942, 942, 946, 946, 975, 975], "q = (1/2, 0, 0)": [48, 50, 55, 65, 65, 74, 76, 76, 76, 82, 86, 86, 110, 112, 114, 120, 125, 127, 128, 130, 136, 137, 138, 142, 147, 147, 154, 157, 160, 163, 164, 168, 178, 181, 189, 210, 225, 226, 235, 238, 238, 245, 262, 265, 267, 268, 272, 276, 277, 292, 295, 309, 315, 318, 322, 335, 340, 359, 359, 364, 367, 384, 388, 393, 421, 431, 431, 448, 458, 481, 497, 522, 529, 534, 537, 566, 572, 591, 593, 602, 841, 842, 847, 853, 856, 860, 871, 873, 920, 932, 934, 938, 941, 956, 962, 1012], "q = (1/2, 0, 1/2)": [50, 50, 67, 67, 69, 69, 74, 74, 82, 82, 94, 94, 108, 108, 115, 115, 127, 127, 132, 132, 135, 135, 141, 141, 146, 146, 153, 153, 165, 165, 171, 171, 173, 173, 193, 193, 231, 231, 232, 232, 250, 250, 259, 259, 266, 266, 276, 276, 287, 287, 305, 305, 314, 314, 324, 324, 345, 345, 363, 363, 376, 376, 390, 390, 426, 426, 445, 445, 466, 466, 509, 509, 533, 533, 551, 551, 583, 583, 596, 596, 845, 845, 850, 850, 860, 860, 867, 867, 925, 925, 935, 935, 951, 951, 983, 983], "q = (0, 1/2, 0)": [55, 55, 68, 68, 74, 74, 89, 89, 98, 98, 99, 99, 100, 100, 104, 104, 110, 110, 115, 115, 127, 127, 129, 129, 136, 136, 141, 141, 148, 148, 168, 168, 174, 174, 178, 178, 236, 236, 248, 248, 252, 252, 267, 267, 271, 271, 277, 277, 287, 287, 295, 295, 321, 321, 326, 326, 327, 327, 357, 357, 375, 375, 383, 383, 440, 440, 463, 463, 490, 490, 516, 516, 523, 523, 549, 549, 570, 570, 584, 584, 843, 843, 852, 852, 853, 853, 895, 895, 928, 928, 940, 940, 950, 950, 973, 973], "q = (1/2, 1/2, 0)": [61, 61, 65, 65, 73, 73, 87, 87, 97, 97, 101, 101, 105, 105, 111, 111, 118, 118, 122, 122, 138, 138, 140, 140, 146, 146, 155, 155, 170, 170, 175, 175, 178, 178, 191, 191, 227, 227, 241, 241, 245, 245, 255, 255, 268, 268, 278, 278, 286, 286, 296, 296, 320, 320, 330, 330, 331, 331, 356, 356, 364, 364, 375, 375, 436, 436, 453, 453, 477, 477, 502, 502, 531, 531, 565, 565, 577, 577, 592, 592, 842, 842, 851, 851, 856, 856, 877, 877, 921, 921, 932, 932, 960, 960, 979, 979], "q = (0, 1/2, 1/2)": [62, 62, 62, 62, 79, 79, 79, 79, 94, 94, 94, 94, 101, 101, 101, 101, 121, 121, 121, 121, 132, 132, 132, 132, 138, 138, 138, 138, 155, 155, 155, 155, 177, 177, 177, 177, 247, 247, 247, 247, 256, 256, 256, 256, 272, 272, 272, 272, 290, 290, 290, 290, 324, 324, 324, 324, 339, 339, 339, 339, 381, 381, 381, 381, 451, 451, 451, 451, 504, 504, 504, 504, 537, 537, 537, 537, 577, 577, 577, 577, 847, 847, 847, 847, 873, 873, 873, 873, 935, 935, 935, 935, 963, 963, 963, 963], "q = (1/2, 1/2, 1/2)": [62, 62, 62, 62, 79, 79, 79, 79, 98, 98, 98, 98, 113, 113, 113, 113, 124, 124, 124, 124, 133, 133, 133, 133, 151, 151, 151, 151, 172, 172, 172, 172, 186, 186, 186, 186, 233, 233, 233, 233, 252, 252, 252, 252, 274, 274, 274, 274, 292, 292, 292, 292, 325, 325, 325, 325, 342, 342, 342, 342, 370, 370, 370, 370, 445, 445, 445, 445, 488, 488, 488, 488, 549, 549, 549, 549, 585, 585, 585, 585, 847, 847, 847, 847, 866, 866, 866, 866, 926, 926, 926, 926, 969, 969, 969, 969]}, "dispersion_cm-1": {"(ζ, 0, 0)": {"ζ = 0": [0, 0, 0, 49, 59, 66, 66, 69, 76, 88, 96, 99, 104, 106, 108, 110, 116, "…", 942, 945, 948, 980, 1004], "ζ = 1/4*": [35, 40, 51, 55, 63, 63, 68, 72, 74, 88, 99, 100, 106, 109, 109, "…", 942, 942, 954, 967, 1008], "ζ = 1/2": [48, 50, 55, 65, 65, 74, 76, 76, 77, 82, 86, 86, 110, 112, 114, 120, "…", 938, 941, 956, 962, 1012]}, "(0, ζ, 0)": {"ζ = 0": [0, 0, 0, 49, 59, 66, 69, 75, 76, 88, 96, 101, 101, 106, 106, 108, 116, "…", 942, 945, 948, 949, 993], "ζ = 1/4*": [33, 37, 60, 65, 69, 70, 76, 79, 80, 92, 92, 100, 100, 106, 106, 107, "…", 941, 945, 950, 961, 985], "ζ = 1/2": [55, 55, 68, 68, 74, 74, 89, 89, 98, 98, 99, 99, 100, 100, 104, 104, 111, 111, 115, 115, 127, 127, 129, 129, 137, 137, 141, 141, 148, 148, "…", 895, 895, 928, 928, 939, 939, 950, 950, 973, 973]}, "(0, 0, ζ)": {"ζ = 0": [0, 0, 0, 56, 59, 66, 66, 69, 76, 88, 96, 99, 101, 104, 106, 108, 117, 117, "…", 945, 948, 949, 966, 980], "ζ = 1/4*": [21, 22, 40, 54, 60, 62, 65, 70, 72, 91, 96, 98, 99, 102, 104, "…", 945, 945, 948, 969, 979], "ζ = 1/2": [42, 42, 42, 42, 61, 61, 68, 68, 85, 85, 96, 96, 97, 97, 102, 102, 114, 114, 127, 127, 130, 130, 135, 135, 138, 138, 145, 145, 162, 162, "…", 868, 868, 940, 940, 942, 942, 946, 946, 975, 975]}}, "density_of_states": {"bin_width_cm-1": 100, "percent_of_modes": [12, 25, 16, 13, 7, 10, 0, 0, 8, 8, 0]}, "mean_frequency_cm-1": 369, "mean_frequency_by_element_cm-1": {"Ho": 123, "Si": 591, "O": 493, "Se": 142}, "debye_temperature_of_the_mean_frequency_K": 708, "widest_gap_cm-1": 236, "branch_groups": [{"branches": 36, "range_cm-1": [0, 210], "kinetic_energy_percent": {"Ho": 63, "Se": 31}}, {"branches": 28, "range_cm-1": [220, 402], "kinetic_energy_percent": {"O": 79, "Si": 14}}, {"branches": 16, "range_cm-1": [418, 602], "kinetic_energy_percent": {"O": 84, "Si": 15}}, {"branches": 8, "range_cm-1": [838, 907], "kinetic_energy_percent": {"O": 80, "Si": 20}}, {"branches": 8, "range_cm-1": [919, 1012], "kinetic_energy_percent": {"O": 57, "Si": 43}}], "zero_point_energy_meV_per_atom": 68.6, "vibrational_free_energy_meV_per_atom": {"50 K": 68, "100 K": 66, "200 K": 55, "298 K": 35, "600 K": -59, "1000 K": -238}, "vibrational_entropy_J_per_K_mol_atoms": {"50 K": 2.1, "100 K": 6.7, "200 K": 15.3, "298 K": 22.1, "600 K": 36.8, "1000 K": 48.8}, "isochoric_heat_capacity_J_per_K_mol_atoms": {"50 K": 4.2, "100 K": 9.4, "200 K": 15.5, "298 K": 18.8, "600 K": 22.8, "1000 K": 24.1}, "isochoric_specific_heat_at_298_K_J_per_g_K": 0.3, "mean_on_site_force_constant_N_per_m": {"Ho": 186, "Si": 729, "O": 285, "Se": 108}, "rms_displacement_along_one_axis_at_298_K_Å": {"Ho": 0.073, "Si": 0.059, "O": 0.074, "Se": 0.084}, "rms_displacement_along_one_axis_at_0_K_Å": {"Ho": 0.032, "Si": 0.039, "O": 0.053, "Se": 0.042}, "rms_displacement_by_axis_at_298_K_Å": {"Ho": {"a": 0.069, "b": 0.067, "c": 0.08}, "Si": {"a": 0.056, "b": 0.061, "c": 0.06}, "O": {"a": 0.073, "b": 0.074, "c": 0.076}, "Se": {"a": 0.083, "b": 0.09, "c": 0.08}}}, "structure": {"cell": {"a": 5.971, "b": 6.891, "c": 10.724}, "sites": [["Ho", "4c", 0.1079, 0.25, 0], ["Ho", "4d", 0.3684, 0.5283, 0.25], ["Si", "4c", 0.6125, 0.25, 0], ["O", "8e", 0.2236, 0.5682, 0.0319], ["O", "8e", 0.4451, 0.2407, 0.6208], ["Se", "4d", 0.0756, 0.8731, 0.25]], "relaxed_in": "r²SCAN", "starting_structure": "a calculated one from the Materials Project"}, "ground_state": {"method": "r²SCAN", "program": "our DFT code", "energy_above_hull_meV_per_atom": 0, "magnetic_order_without_4f_moments": "none"}, "notes_on_the_results": {"notes": ["The zone's boundary is listed only where a wave doubles the cell. The softest mode there has 70% of its kinetic energy on Ho, 15% on Se and 11% on O, and moves the atoms mostly along b. Ho moves furthest."]}, "run_times": {"this_property": ["Our DFT code, r²SCAN single point, 119 runs: from 14 s (32 atoms, 64 k-points) to 1.8 min (64 atoms, 32 k-points) on 16 vCPUs (AMD EPYC), summing to 2.0 h.", "Our DFT code, r²SCAN DFPT permittivity and Born charges with their ground state (32 atoms, 24 k-points, 192-point k-mesh for the field's response in a reduced basis): 3.0 min on 16 vCPUs (AMD EPYC).", "phonopy, phonon spectrum and thermal properties from given force constants (32 atoms): 6 s on 4 vCPUs (AMD EPYC).", "phonopy, phonon density of states from given force constants (32 atoms): 2 s on 4 vCPUs (AMD EPYC).", "phonopy, phonon dispersion from given force constants (32 atoms): 1 s on 4 vCPUs (AMD EPYC).", "Together these used 33 vCPU-hours."]}}